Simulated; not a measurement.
{"material": "amorphous Zr₈₈Ti₁₂ oxide", "family": "optical oxide films and glasses", "design": {"base": "Zr", "second": "Ti", "second_percent": 12, "third": null, "third_percent": 0, "fourth": null, "fourth_percent": 0}, "nominal_atomic_percent": {"O": 66.67, "Ti": 4.0, "Zr": 29.33}, "method": "One cell of this glass, which learned potentials quenched from the melt and DFT then relaxed. One cell's values scatter about the glass's. Springs kept the hot anions from pairing. So fast a quench leaves more disorder than a real glass has, and the composition may really crystallise or unmix. VASP then calculated the cells in r²SCAN+rVV10 at one k-point, without spin. A cell counts as relaxed if no force is over 0.15 eV/Å. A learned potential proposes how the ions follow a strain or a field, and directions in which it slides are pinned. That can leave one cell's modulus a fifth too high. The moduli are Voigt's averages, an upper bound. Neighbours are counted within 1.32 times the cation's usual distance to its three nearest anions, and their means are over the cations. The mean bond length averages each kind of bond's median. The formation energy is from the elements' crystals and molecules, whose runs had their own cutoff and k-meshes, with no correction. The electrons' responses are plain r²SCAN's. The spectrum is of independent electrons on a finer mesh, with the empty bands raised by HSE06's shift. Tauc's line is fitted where α is 30,000 to 200,000 per cm, and no gap is given where it ends well below the cells' lowest transitions. The index is at 633 nm, from ε∞ in a finite field, with that spectrum's dispersion.", "check_against_measurements": {"summary": "Against measurements on dense films and bulk glasses of oxides and oxynitrides, this method's mean error, and its root-mean-square error in a change, were: density 1% low and 5% (45 cases); Young's modulus 18% low and 21% (29 cases); index 1% high and 3% (34 cases); dielectric constant κ 3% low and 37% (76 cases); Tauc gap 13% low and 23% (31 cases, and 1 with no value). Over amorphous materials of all sorts, they were 1% high and 2% for 50 bond lengths, and 1% high and 13% for 53 coordination numbers. No formation energy or thermal conductivity was compared.", "properties": {"density": {"bar": "met", "least_change_taken_as_resolved": "12%"}, "Young's modulus": {"bar": "missed, with an error in a change of 21% (23% among films), against a bar of 11% and 64% for predicting no change", "least_change_taken_as_resolved": "26%"}, "refractive index": {"bar": "missed, with an error in a change of 4.1% among films, against a bar of 3.5% and 19% for predicting no change", "least_change_taken_as_resolved": "7%"}, "dielectric constant κ": {"bar": "missed, with an error in a change of 37% (45% among films), against a bar of 15% and 90% for predicting no change", "least_change_taken_as_resolved": "57%"}, "Tauc gap": {"bar": "missed, with an error in a change of 23%, against a bar of 9% and 39% for predicting no change", "least_change_taken_as_resolved": "26%"}, "mean bond length": {"bar": "missed, with an error in a change of 2.7% among films, against a bar of 2% and 22% for predicting no change", "least_change_taken_as_resolved": "4%"}, "mean coordination number": {"bar": "missed, with an error in a change of 13% (15% among films), against a bar of 10% and 69% for predicting no change", "least_change_taken_as_resolved": "17%"}}}, "known_limit": "In the comparison with measurements, five of nine films with much La or Zr had a calculated κ of 1.6 to 1.8 times the measured one, though two of LaLuO₃ had a third too little. So a rise in κ that comes from adding either may not be real.", "atoms_in_the_cell": {"O": 66, "Ti": 4, "Zr": 29}, "density_g_per_cm3": 5.616, "youngs_modulus_gpa": 157.306, "mean_coordination": 6.818, "mean_bond_length_angstrom": 2.142, "formation_energy_ev_per_atom": -3.637, "static_dielectric_constant": 27.99, "refractive_index": 2.275, "tauc_gap_ev": 4.323, "bulk_modulus_gpa": 141.319, "shear_modulus_gpa": 59.836, "electronic_dielectric_constant": 4.978, "hse06_gap_between_levels_at_gamma_ev": 4.324, "failures": [], "structure_from_the_learned_potential": {"cubic_cell_side_angstrom": 10.501, "positions_angstrom": {"O": [[8.596, 6.977, 8.469], [3.846, 1.925, 6.071], [0.089, 2.923, 2.983], [4.298, 10.172, 4.444], [6.732, 4.867, 1.276], [2.856, 4.382, 2.73], [2.154, 6.977, 7.623], [7.057, 2.41, 9.689], [4.314, 9.129, 6.937], [4.208, 0.77, 8.562], [1.444, 0.366, 5.28], [4.591, 6.317, 7.521], [5.058, 4.037, 6.188], [4.858, 2.324, 0.985], [0.686, 4.894, 1.489], [7.35, 10.299, 4.755], [7.763, 7.355, 1.707], [1.946, 0.001, 9.859], [1.898, 6.22, 9.811], [1.535, 1.564, 7.62], [2.274, 8.292, 5.2], [1.499, 1.337, 1.423], [1.476, 9.752, 2.963], [5.265, 4.961, 3.859], [4.389, 3.304, 9.049], [6.282, 0.547, 7.058], [3.877, 10.063, 1.676], [10.088, 4.675, 7.915], [9.498, 2.132, 7.591], [1.974, 3.19, 10.123], [10.255, 7.317, 6.479], [9.57, 10.223, 6.659], [1.971, 8.256, 0.827], [1.723, 3.08, 4.891], [7.176, 2.908, 6.946], [9.953, 6.095, 3.184], [2.737, 5.478, 5.206], [10.009, 1.169, 10.205], [9.745, 6.714, 0.135], [4.381, 7.292, 1.837], [2.196, 4.198, 7.504], [10.295, 4.767, 5.342], [8.738, 2.563, 1.434], [8.366, 2.531, 4.808], [4.192, 8.719, 9.703], [1.529, 9.488, 7.498], [4.219, 5.155, 0.177], [2.001, 6.811, 3.028], [9.29, 4.174, 10.31], [6.099, 10.284, 0.164], [8.057, 10.091, 9.122], [5.739, 2.43, 4.101], [7.759, 5.199, 3.645], [9.58, 8.386, 4.195], [7.574, 5.569, 6.329], [4.611, 7.476, 4.58], [7.201, 7.637, 4.38], [6.033, 9.127, 2.656], [3.388, 1.824, 3.301], [6.689, 8.414, 7.076], [7.345, 0.8, 2.349], [9.123, 9.6, 1.194], [0.057, 8.811, 9.443], [6.488, 7.843, 9.657], [9.776, 0.457, 3.441], [6.651, 4.831, 9.057]], "Ti": [[5.058, 8.935, 0.917], [3.294, 6.913, 6.046], [5.682, 3.928, 0.16], [8.816, 1.91, 3.138]], "Zr": [[9.015, 6.447, 4.97], [0.384, 9.068, 5.536], [3.262, 1.717, 10.234], [8.334, 3.721, 8.618], [0.695, 3.307, 6.717], [1.448, 1.387, 3.534], [0.113, 0.339, 8.386], [5.814, 9.644, 8.569], [0.769, 9.895, 0.999], [5.798, 9.019, 5.339], [7.923, 0.948, 0.262], [3.065, 8.504, 3.228], [8.458, 8.223, 10.172], [6.807, 4.032, 5.055], [2.28, 8.457, 9.227], [0.296, 2.99, 0.787], [8.114, 9.268, 3.049], [5.182, 0.886, 2.919], [1.06, 4.897, 3.706], [6.083, 6.532, 3.006], [0.042, 6.516, 8.417], [2.589, 5.932, 1.296], [5.226, 2.4, 7.448], [3.013, 0.192, 6.58], [8.077, 1.063, 6.276], [3.828, 3.541, 4.493], [6.645, 6.544, 7.914], [8.916, 5.534, 1.501], [3.331, 5.166, 8.705]]}}, "structure_relaxed_by_dft": {"cubic_cell_side_angstrom": 10.48, "positions_angstrom": {"O": [[8.547, 6.887, 8.486], [3.841, 1.924, 6.073], [0.095, 2.927, 2.958], [4.266, 10.162, 4.464], [6.689, 4.889, 1.276], [2.854, 4.388, 2.714], [2.135, 6.951, 7.607], [7.031, 2.422, 9.646], [4.292, 9.071, 6.937], [4.21, 0.752, 8.558], [1.412, 0.378, 5.259], [4.561, 6.288, 7.512], [5.062, 4.037, 6.201], [4.859, 2.285, 0.986], [0.681, 4.904, 1.474], [7.378, 10.276, 4.75], [7.728, 7.357, 1.705], [1.925, 10.47, 9.833], [1.861, 6.205, 9.785], [1.526, 1.542, 7.6], [2.289, 8.305, 5.205], [1.552, 1.365, 1.395], [1.513, 9.757, 2.94], [5.259, 4.942, 3.879], [4.358, 3.278, 9.064], [6.234, 0.523, 7.001], [3.879, 10.054, 1.657], [10.108, 4.655, 7.873], [9.461, 2.129, 7.628], [1.949, 3.206, 10.066], [10.205, 7.299, 6.501], [9.566, 10.211, 6.654], [1.954, 8.229, 0.816], [1.717, 3.084, 4.867], [7.158, 2.884, 6.928], [9.925, 6.102, 3.172], [2.744, 5.485, 5.193], [9.995, 1.151, 10.238], [9.715, 6.703, 0.147], [4.383, 7.27, 1.836], [2.243, 4.147, 7.424], [10.281, 4.766, 5.323], [8.677, 2.641, 1.436], [8.401, 2.502, 4.82], [4.177, 8.717, 9.708], [1.53, 9.466, 7.481], [4.183, 5.141, 0.176], [1.993, 6.819, 3.035], [9.285, 4.183, 10.243], [6.132, 10.234, 0.187], [8.046, 10.095, 9.075], [5.759, 2.407, 4.111], [7.747, 5.168, 3.633], [9.582, 8.383, 4.193], [7.585, 5.516, 6.352], [4.614, 7.459, 4.572], [7.199, 7.608, 4.38], [5.997, 9.13, 2.706], [3.398, 1.839, 3.306], [6.678, 8.385, 7.054], [7.35, 0.799, 2.336], [9.107, 9.562, 1.175], [0.042, 8.774, 9.4], [6.457, 7.827, 9.621], [9.785, 0.467, 3.313], [6.583, 4.812, 9.037]], "Ti": [[5.06, 8.909, 0.922], [3.305, 6.914, 6.044], [5.661, 3.925, 0.154], [8.799, 1.929, 3.114]], "Zr": [[9.005, 6.431, 4.974], [0.385, 9.036, 5.57], [3.233, 1.699, 10.224], [8.319, 3.773, 8.543], [0.696, 3.275, 6.699], [1.456, 1.399, 3.512], [0.105, 0.331, 8.396], [5.786, 9.623, 8.542], [0.76, 9.886, 1.012], [5.803, 9.017, 5.315], [7.898, 0.977, 0.252], [3.077, 8.496, 3.232], [8.43, 8.201, 10.154], [6.804, 4.002, 5.047], [2.278, 8.435, 9.195], [0.292, 3.003, 0.764], [8.117, 9.238, 3.033], [5.175, 0.908, 2.896], [1.066, 4.897, 3.688], [6.066, 6.506, 3.004], [0.039, 6.495, 8.448], [2.569, 5.943, 1.287], [5.214, 2.392, 7.457], [3.012, 0.173, 6.52], [8.06, 1.051, 6.291], [3.815, 3.547, 4.52], [6.603, 6.527, 7.892], [8.887, 5.509, 1.512], [3.292, 5.129, 8.682]]}}, "run_times": ["melt and quench on the learned potential PET-MAD-S 1.6 (with VASP's single points, to correct its pressure), 6 runs (99 atoms): 3,525 to 5,193 s each on 4 vCPUs (Intel Xeon).", "r²SCAN+rVV10 relaxation in VASP, 6 runs (99 atoms): 268 to 583 s each on 16 vCPUs (AMD EPYC, Intel Xeon).", "r²SCAN response to a field in VASP, 4 runs (99 atoms): 1,448 to 2,965 s each on 16 vCPUs (AMD EPYC).", "r²SCAN+rVV10 force constants in VASP, 4 runs (99 atoms): 513 to 1,031 s each on 16 vCPUs (AMD EPYC, Intel Xeon).", "r²SCAN+rVV10 elastic constants in VASP, 6 runs (99 atoms): 944 to 2,569 s each on 16 vCPUs (AMD EPYC, Intel Xeon).", "HSE06 levels in VASP, 4 runs (99 atoms): 163 to 235 s each on 16 vCPUs (AMD EPYC, Intel Xeon).", "r²SCAN optical spectrum in VASP, 4 runs (99 atoms): 522 to 876 s each on 16 vCPUs (AMD EPYC, Intel Xeon)."]}